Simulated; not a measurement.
{"formula": "C12H44Cl12In2N6O4", "space_group": "P-1", "property": "refractive index and optical absorption", "method": {"name": "r²SCAN+rVV10 by independent particles, moved to HSE06's gap, without excitons, local fields, phonons or spin–orbit coupling", "program": "dft", "known_error": "In our tests on three crystals of molecules or rare-gas atoms the refractive index was 6 to 9% too high, partly because their relaxed cells are denser than the measured ones."}, "notes": ["The onsets rest on HSE06's gap, which is too narrow in such crystals, and leave out excitons, which lower a real edge and so take back much of that error, or reverse it. In our two tests, that gap lay 0.3 and 0.4 eV above the measured edge of absorption.", "The remaining notes are on the crystal's structure and ground state.", "In a crystal of molecules, the gap in r²SCAN+rVV10 was typically 35 to 45% narrower than by G₀W₀ in our tests."], "values": {"refractive_index_at_long_wavelengths": 1.65, "electronic_permittivity": 2.71, "refractive_index_at_589_nm": 1.67, "refractive_index_at_589_nm_by_polarisation": {"at 40° from c": 1.66, "at 35° from a": 1.66, "at 26° from b": 1.67}, "birefringence_at_long_wavelengths": 0.014, "birefringence_at_589_nm": 0.014, "abbe_number": 49, "onset_of_direct_absorption_at_1_per_μm_eV": 5.71, "onset_above_band_gap_eV": 0.25, "onset_of_direct_absorption_at_10_per_μm_eV": 5.93, "direct_absorption_at_589_nm_per_μm": 0, "efficiency_of_an_ideal_solar_cell_0.5_μm_thick_by_direct_absorption_percent": 0.0}, "structure": {"cell": {"a": 7.752, "b": 9.954, "c": 11.714, "alpha": 91.83, "beta": 90.42, "gamma": 72.49}, "sites": [["N", "2i", 0.0505, 0.1998, 0.1835], ["N", "2i", 0.3108, 0.5208, 0.4869], ["N", "2i", 0.3145, 0.9368, 0.2343], ["H", "2i", -0.0201, 0.0875, 0.3145], ["H", "2i", 0.0043, 0.0227, 0.1065], ["H", "2i", 0.0854, 0.7444, 0.8288], ["H", "2i", 0.0442, 0.2367, 0.3618], ["H", "2i", 0.0891, 0.1259, 0.0129], ["H", "2i", 0.1276, 0.2674, 0.1705], ["H", "2i", 0.1855, 0.5802, 0.4592], ["H", "2i", 0.2347, 0.4518, 0.1396], ["H", "2i", 0.2353, 0.8718, 0.2481], ["H", "2i", 0.3343, 0.5561, 0.8588], ["H", "2i", 0.2832, 0.0138, 0.4049], ["H", "2i", 0.2949, 0.4312, 0.5225], ["H", "2i", 0.3067, 0.3414, 0.0433], ["H", "2i", 0.2868, 0.6249, 0.6475], ["H", "2i", 0.3214, 0.8961, 0.057], ["H", "2i", 0.3658, 0.114, 0.3089], ["H", "2i", 0.4301, 0.6723, 0.856], ["H", "2i", 0.3929, 0.0426, 0.1032], ["H", "2i", 0.3801, 0.4151, 0.3282], ["H", "2i", 0.3777, 0.7021, 0.5367], ["H", "2i", 0.4461, 0.876, 0.2464], ["H", "2i", 0.4341, 0.5757, 0.3445], ["In", "2i", 0.1356, 0.2517, 0.7316], ["C", "2i", 0.0755, 0.1468, 0.3022], ["C", "2i", 0.1018, 0.0811, 0.0973], ["C", "2i", 0.2675, 0.0566, 0.32], ["C", "2i", 0.2923, 0.9877, 0.1151], ["C", "2i", 0.3786, 0.6035, 0.5749], ["C", "2i", 0.4346, 0.4792, 0.3866], ["O", "2i", 0.3152, 0.6546, 0.8419], ["O", "2i", 0.2974, 0.3516, 0.1267], ["Cl", "2i", 0.0132, 0.5036, 0.6702], ["Cl", "2i", 0.0674, 0.8218, 0.4093], ["Cl", "2i", 0.114, 0.6959, 0.1223], ["Cl", "2i", 0.2787, 0.0048, 0.7966], ["Cl", "2i", 0.3575, 0.3281, 0.8646], ["Cl", "2i", 0.3751, 0.2098, 0.5759]], "relaxed_in": "r²SCAN+rVV10", "starting_structure": "a measured one from the Crystallography Open Database"}, "ground_state": {"method": "r²SCAN+rVV10", "program": "dft", "energy_above_hull_meV_per_atom": 84, "magnetic_order": "none"}, "notes_on_the_results": {"notes": ["Every transition is moved up by 0.89 eV, which makes the least direct gap 5.47 eV, as in HSE06. That is also its band gap, to within 0.02 eV.", "The transition across r²SCAN+rVV10's least direct gap, at Γ, is weak: its Kane energy 2|p|²/m is 0.06 eV, as a mean over polarisations. The first transition at that point whose mean Kane energy is 1 eV or more lies 0.33 eV higher.", "Some polarisation reaches 1 per μm at 5.66 eV, and at 5.79 eV all of them do, a spread of 0.14 eV. The first polarisation lies at 27° from c and the last at 30° from a, 73° apart.", "Up to 12 eV, the mean ε₂, smoothed by 0.1 eV, has peaks of 1.1 at 6.1 eV, 3.2 at 7.8 eV and 3.1 at 11.2 eV."]}, "run_times": {"this_property": ["HSE06 single point with band energies (80 atoms, 8 k-points, bands at 4 k-points): 36 s on 32 vCPUs (Intel Xeon).", "r²SCAN+rVV10 single point with independent-particle optics (80 atoms, 24 k-points, 330 bands, k·p interpolation between the k-points): 45 s on 16 vCPUs (AMD EPYC).", "r²SCAN+rVV10 single point with independent-particle optics (80 atoms, 24 k-points, 1 k-point for the optics, 134 empty bands): 63 s on 16 vCPUs (Intel Xeon).", "Together these used 48 vCPU-minutes."]}}